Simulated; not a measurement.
{"material": "amorphous Al₀.₇Y₀.₃O₁.₅ on monolayer MoTe₂", "family": "amorphous insulators on monolayer channels", "design": {"channel": "MoTe2", "host": "Al", "guest": "Y", "share": 0.3, "nitrogen": 0}, "what": "one cell of amorphous Al₀.₇Y₀.₃O₁.₅", "formula": "Al32Y14O69", "method": "Quenched from the melt with the learned potential PET-MAD, which also gave the vibrations, and relaxed with its cell in r²SCAN (our DFT code). The gap with vibrations is from one snapshot, so its difference from the gap at rest is noisy. A gap is at Γ. It passes over one filled level for every 20 anions, and up to as many empty ones that are spread over fewer than ten atoms. Our DFT code is version 0.2.0, and VASP is version 6.6.1, in our patched build r10. PET-MAD gives forces in two ways, as the gradient of its energy and by a quicker direct prediction, which needn't agree with it. This cell was quenched with the gradient, and the glasses in the method's own check against measurements with the direct forces. The optical permittivity is from r²SCAN in VASP.", "check_against_measurements": {"summary": "This method failed its check, against 20 barriers for holes by photoemission on MoS₂ and WS₂ of one or more layers. A change of insulator was 1.31 eV off (root mean square), where 0.5 was allowed and predicting no change gives 1.28. The values were 1.0 eV off, and the worst, one each of TiO₂ and ZnO, 2.5 eV. Three changes of channel on silica were 0.95 eV off, against 0.57. Six conduction edges by internal photoemission were from 0.4 eV too low to 1.4 eV too high. These figures are from before hydrogen was tethered to the anions in the melt. The channel's gap, which the barrier for electrons subtracts, is unchecked, as are the density, the permittivity and the bonds.", "properties": {}}, "caveats": ["By our own rule, a cell is partly crystallised if its cations' strongest Bragg peak is over half a perfect crystal's. Glassy ones have 0.15 to 0.4 of it, and some lie between.", "The hybrid's gaps of these glasses can miss those of real films by about 2 eV either way. Silica's is 9.9 eV against a measured 8.9 (Afanas'ev and Stesmans, 2000)."], "quench_ps": 14.1, "partly_crystallised": false, "density_g_cm3": 3.671, "optical_permittivity_zz": 3.032, "gap_ev": {"r2scan": 4.265, "hse06": 5.305, "dielectric_dependent_pbe0": 6.807, "dielectric_dependent_pbe0_with_vibrations": 6.534}, "cations": {"Al": {"anions_around": 4.281, "median_bond_angstrom": 1.782}, "Y": {"anions_around": 6.571, "median_bond_angstrom": 2.317}}, "largest_force_left_ev_angstrom": 0.053, "structure_from_learned_potential": {"lattice_angstrom": [[11.304, 0.0, 0.0], [0.0, 11.304, 0.0], [0.0, 0.0, 11.304]], "sites_fractional": [["O", 0.2824, 0.804, 0.3876], ["O", 0.8385, 0.0613, 0.7312], ["O", 0.184, 0.568, 0.7509], ["O", 0.5451, 0.1568, 0.5344], ["Al", 0.1652, 0.9021, 0.3555], ["Al", 0.4897, 0.0388, 0.6467], ["Al", 0.4992, 0.2731, 0.0236], ["Al", 0.4495, 0.2821, 0.5918], ["O", 0.1907, 0.3363, 0.0458], ["Y", 0.6749, 0.4161, 0.5017], ["O", 0.5848, 0.4069, 0.0705], ["Al", 0.0922, 0.3073, 0.9333], ["Y", 0.4587, 0.8932, 0.3401], ["O", 0.8721, 0.6856, 0.288], ["Al", 0.6098, 0.3825, 0.8101], ["Y", 0.6549, 0.6365, 0.2733], ["Al", 0.9368, 0.361, 0.5419], ["O", 0.5722, 0.5633, 0.452], ["O", 0.7733, 0.8579, 0.9029], ["Al", 0.2757, 0.8002, 0.1144], ["O", 0.4131, 0.9459, 0.7626], ["Al", 0.1177, 0.1705, 0.4039], ["O", 0.6322, 0.8058, 0.356], ["Al", 0.6386, 0.0463, 0.054], ["O", 0.275, 0.4723, 0.3299], ["O", 0.7859, 0.5217, 0.1429], ["Al", 0.9729, 0.702, 0.4018], ["Y", 0.5312, 0.7866, 0.705], ["O", 0.8201, 0.2739, 0.1091], ["O", 0.9496, 0.6222, 0.75], ["O", 0.3819, 0.1519, 0.9467], ["O", 0.4767, 0.3276, 0.8755], ["O", 0.3903, 0.1629, 0.6896], ["Al", 0.0445, 0.4991, 0.7607], ["O", 0.4186, 0.6228, 0.7485], ["O", 0.717, 0.104, 0.3404], ["O", 0.0464, 0.5332, 0.1828], ["O", 0.4389, 0.3486, 0.4348], ["O", 0.0092, 0.2954, 0.4198], ["Al", 0.0365, 0.005, 0.1686], ["Al", 0.2848, 0.3275, 0.3775], ["Al", 0.3179, 0.5338, 0.675], ["O", 0.1568, 0.9, 0.2006], ["Y", 0.7322, 0.661, 0.9236], ["O", 0.3832, 0.5401, 0.0037], ["O", 0.335, 0.5808, 0.5223], ["O", 0.2347, 0.6589, 0.1753], ["O", 0.0079, 0.0968, 0.2906], ["Al", 0.449, 0.4668, 0.127], ["O", 0.734, 0.3151, 0.8624], ["Al", 0.3974, 0.9943, 0.9105], ["Al", 0.5526, 0.8264, 0.0615], ["Y", 0.182, 0.5427, 0.019], ["O", 0.4152, 0.068, 0.2717], ["O", 0.0267, 0.8494, 0.4045], ["O", 0.2236, 0.2668, 0.5039], ["O", 0.5405, 0.9644, 0.9661], ["O", 0.7502, 0.0861, 0.9521], ["Al", 0.9472, 0.8808, 0.5412], ["Al", 0.7373, 0.9904, 0.8245], ["O", 0.8461, 0.4959, 0.559], ["Y", 0.0178, 0.0694, 0.7912], ["O", 0.7085, 0.6924, 0.706], ["Al", 0.7178, 0.3858, 0.1461], ["O", 0.6428, 0.9358, 0.158], ["O", 0.5732, 0.362, 0.657], ["O", 0.0111, 0.898, 0.9139], ["O", 0.2112, 0.2276, 0.2888], ["Y", 0.7383, 0.0977, 0.5669], ["O", 0.1922, 0.7637, 0.9719], ["O", 0.478, 0.5471, 0.2523], ["O", 0.428, 0.8065, 0.1579], ["Al", 0.8362, 0.6349, 0.6414], ["Al", 0.1729, 0.2786, 0.652], ["O", 0.031, 0.9054, 0.6635], ["O", 0.4043, 0.3145, 0.1479], ["Al", 0.351, 0.2494, 0.8205], ["O", 0.1105, 0.6286, 0.414], ["O", 0.9673, 0.22, 0.9101], ["O", 0.8315, 0.959, 0.4857], ["O", 0.3053, 0.9463, 0.0283], ["Al", 0.2371, 0.6994, 0.4927], ["Al", 0.9121, 0.6069, 0.1549], ["Y", 0.2757, 0.1565, 0.1262], ["Al", 0.429, 0.5176, 0.4006], ["Al", 0.1605, 0.9336, 0.9645], ["Al", 0.4742, 0.6012, 0.8921], ["O", 0.1079, 0.1366, 0.6386], ["O", 0.5325, 0.7459, 0.9083], ["O", 0.6517, 0.7093, 0.0953], ["Y", 0.5454, 0.1956, 0.3062], ["Al", 0.8196, 0.2306, 0.9553], ["O", 0.6076, 0.5267, 0.863], ["O", 0.6283, 0.9857, 0.7073], ["Al", 0.8952, 0.8517, 0.0033], ["O", 0.9038, 0.9306, 0.1378], ["O", 0.1098, 0.0665, 0.0467], ["O", 0.1966, 0.9741, 0.8187], ["O", 0.6941, 0.3574, 0.3034], ["O", 0.045, 0.3826, 0.6542], ["Al", 0.1653, 0.5687, 0.2778], ["Y", 0.2403, 0.9761, 0.6269], ["O", 0.1834, 0.0286, 0.4398], ["O", 0.193, 0.2639, 0.8149], ["O", 0.9005, 0.7284, 0.5363], ["Y", 0.1056, 0.7633, 0.7799], ["O", 0.2195, 0.777, 0.6228], ["O", 0.5872, 0.1781, 0.1073], ["Y", 0.8607, 0.2284, 0.3048], ["Y", 0.7765, 0.9172, 0.2981], ["O", 0.4457, 0.9274, 0.5447], ["O", 0.908, 0.698, 0.0285], ["O", 0.0419, 0.454, 0.9065], ["O", 0.3301, 0.3749, 0.6745], ["O", 0.8116, 0.269, 0.5214]]}, "structure_after_r2scan": {"lattice_angstrom": [[11.502, 0.204, 0.008], [0.204, 11.337, -0.13], [0.008, -0.13, 11.147]], "sites_fractional": [["O", 0.2823, 0.8059, 0.3868], ["O", 0.8355, 0.0617, 0.7327], ["O", 0.1816, 0.5654, 0.7457], ["O", 0.5449, 0.1505, 0.5308], ["Al", 0.164, 0.9044, 0.3555], ["Al", 0.4899, 0.0396, 0.6462], ["Al", 0.505, 0.2731, 0.0279], ["Al", 0.4581, 0.2831, 0.5964], ["O", 0.1834, 0.3366, 0.047], ["Y", 0.6762, 0.4213, 0.5031], ["O", 0.5871, 0.4076, 0.0763], ["Al", 0.0888, 0.3134, 0.9302], ["Y", 0.4542, 0.8964, 0.3418], ["O", 0.8742, 0.7021, 0.2842], ["Al", 0.6141, 0.3788, 0.8124], ["Y", 0.6424, 0.638, 0.2709], ["Al", 0.9315, 0.3612, 0.5398], ["O", 0.5645, 0.5627, 0.4544], ["O", 0.7763, 0.8589, 0.9005], ["Al", 0.2822, 0.7945, 0.1149], ["O", 0.4121, 0.9514, 0.7631], ["Al", 0.118, 0.1717, 0.3969], ["O", 0.6273, 0.8081, 0.3568], ["Al", 0.6427, 0.0438, 0.0551], ["O", 0.2742, 0.4693, 0.3318], ["O", 0.7884, 0.5168, 0.1718], ["Al", 0.9781, 0.7085, 0.3957], ["Y", 0.5266, 0.7871, 0.6982], ["O", 0.8184, 0.272, 0.1129], ["O", 0.9471, 0.6248, 0.7459], ["O", 0.3741, 0.1544, 0.9414], ["O", 0.4897, 0.3157, 0.8769], ["O", 0.3929, 0.1659, 0.6861], ["Al", 0.0432, 0.5024, 0.7582], ["O", 0.4141, 0.6327, 0.7477], ["O", 0.718, 0.0997, 0.3389], ["O", 0.0489, 0.5451, 0.1793], ["O", 0.4343, 0.347, 0.4408], ["O", 0.0065, 0.2919, 0.4188], ["Al", 0.0376, 0.0016, 0.1634], ["Al", 0.2816, 0.3294, 0.3911], ["Al", 0.3209, 0.5359, 0.6769], ["O", 0.1583, 0.8954, 0.1975], ["Y", 0.7308, 0.6637, 0.9092], ["O", 0.3853, 0.5415, 0.9961], ["O", 0.3335, 0.5815, 0.5227], ["O", 0.2434, 0.6533, 0.1753], ["O", 0.0156, 0.0984, 0.2864], ["Al", 0.4477, 0.4705, 0.1234], ["O", 0.7414, 0.319, 0.8647], ["Al", 0.4008, 0.998, 0.9144], ["Al", 0.5554, 0.8258, 0.0586], ["Y", 0.1837, 0.5499, 0.0134], ["O", 0.4208, 0.0686, 0.2726], ["O", 0.0297, 0.8543, 0.4073], ["O", 0.2157, 0.2726, 0.5158], ["O", 0.5419, 0.9672, 0.9679], ["O", 0.751, 0.0877, 0.9533], ["Al", 0.9429, 0.8821, 0.5424], ["Al", 0.737, 0.9902, 0.8228], ["O", 0.8452, 0.4986, 0.5515], ["Y", 0.011, 0.0565, 0.8004], ["O", 0.7079, 0.6928, 0.699], ["Al", 0.7169, 0.3854, 0.1558], ["O", 0.6518, 0.9272, 0.1508], ["O", 0.5887, 0.3491, 0.6562], ["O", 0.0138, 0.8872, 0.9231], ["O", 0.2177, 0.2304, 0.2945], ["Y", 0.7357, 0.1029, 0.5698], ["O", 0.1976, 0.7564, 0.973], ["O", 0.4717, 0.5491, 0.2535], ["O", 0.4324, 0.8036, 0.1569], ["Al", 0.8384, 0.6389, 0.634], ["Al", 0.1518, 0.2682, 0.6569], ["O", 0.0177, 0.899, 0.6703], ["O", 0.4013, 0.322, 0.1392], ["Al", 0.3555, 0.2601, 0.8154], ["O", 0.1145, 0.6341, 0.4115], ["O", 0.9695, 0.2232, 0.9107], ["O", 0.8285, 0.9605, 0.4861], ["O", 0.3088, 0.9399, 0.0237], ["Al", 0.238, 0.7018, 0.4899], ["Al", 0.9072, 0.6068, 0.1571], ["Y", 0.2687, 0.1715, 0.1182], ["Al", 0.4258, 0.5146, 0.4013], ["Al", 0.1652, 0.9249, 0.9659], ["Al", 0.4753, 0.6064, 0.8889], ["O", 0.103, 0.1268, 0.6517], ["O", 0.5337, 0.7498, 0.9033], ["O", 0.6487, 0.7, 0.0882], ["Y", 0.5466, 0.1919, 0.3123], ["Al", 0.8221, 0.23, 0.9569], ["O", 0.6056, 0.5267, 0.8571], ["O", 0.6271, 0.9888, 0.7082], ["Al", 0.8943, 0.8453, 0.005], ["O", 0.906, 0.9303, 0.1397], ["O", 0.1105, 0.0621, 0.0422], ["O", 0.1882, 0.956, 0.8149], ["O", 0.6879, 0.35, 0.3098], ["O", 0.0329, 0.379, 0.6579], ["Al", 0.1687, 0.568, 0.2748], ["Y", 0.2444, 0.9755, 0.6303], ["O", 0.1853, 0.0321, 0.4399], ["O", 0.1975, 0.2797, 0.8108], ["O", 0.9017, 0.7303, 0.5305], ["Y", 0.1056, 0.7636, 0.7761], ["O", 0.2188, 0.7816, 0.6209], ["O", 0.5873, 0.1753, 0.1118], ["Y", 0.857, 0.2201, 0.3077], ["Y", 0.7751, 0.9079, 0.2987], ["O", 0.4457, 0.9238, 0.5467], ["O", 0.8961, 0.6909, 0.0262], ["O", 0.042, 0.4612, 0.9061], ["O", 0.3584, 0.384, 0.6876], ["O", 0.8118, 0.2691, 0.5194]]}, "run_times": ["r²SCAN and HSE06 on the channel in our DFT code, 2 runs (3 to 12 atoms): 17 to 235 s each on 16 vCPUs (AMD EPYC, Intel Xeon).", "melt and quench of the film with PET-MAD, 16 runs (172 atoms): 1,478 to 4,420 s each on 4 vCPUs (AMD EPYC, Intel Xeon).", "relaxation of the sheet on the film with PET-MAD and D3, 16 runs (208 atoms): 349 to 1,325 s each on 4 vCPUs (AMD EPYC, Intel Xeon).", "r²SCAN+rVV10 relaxation of the stack in our DFT code, 16 runs (208 atoms): 93 to 242 s each on 16 vCPUs (AMD EPYC, Intel Xeon).", "melt, quench and vibrations of the glass with PET-MAD, on its energy's gradient, 6 runs (115 atoms): 2,266 to 3,329 s each on 4 vCPUs (AMD EPYC, Intel Xeon).", "r²SCAN relaxation of the glass in our DFT code, 6 runs (115 atoms): 130 to 375 s each on 16 vCPUs (Intel Xeon).", "levels of the glass in our DFT code, once with HSE06 and twice with dielectric-dependent PBE0, 6 runs (115 atoms): 246 to 623 s each on 16 vCPUs (Intel Xeon)."]}